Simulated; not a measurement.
{"formula": "Ca3AlP3", "space_group": "Pnma", "property": "elastic stiffness", "method": {"name": "r²SCAN, from the stresses under strains of about 1% with the atoms relaxed, at 0 K", "program": "dft", "known_error": "In our tests of r²SCAN on semiconductors and insulators without moments, the bulk modulus was typically 6% from the measured one (167 crystals), and the shear modulus 4%, mostly too high (57)."}, "notes": ["The constants are the independent ones, in Voigt's notation, with x along a and y in the plane of a and b.", "The first three moduli are a polycrystal's, as Hill's means of Reuss's and Voigt's bounds, and they give the sound speeds and the Debye temperature. The hydrostatic bulk modulus is a single crystal's, in the limit of zero pressure. The minimum conductivity is Cahill's estimate of what vibrations alone would carry in the same solid fully disordered, at high temperature, and isn't the crystal's.", "An elastically stable crystal can still have unstable vibrations.", "The remaining notes are on the crystal's structure and ground state.", "The gap in r²SCAN is typically 20 to 30% too narrow, by our tests."], "caution": "The crystal's structure or ground state is in some doubt; see the notes after the results.", "structure": {"cell": {"a": 11.985, "b": 4.072, "c": 13.081}, "sites": [["Ca", "4c", 0.0716, 0.25, 0.1043], ["Ca", "4c", 0.2732, 0.25, 0.2902], ["Ca", "4c", 0.3548, 0.25, 0.001], ["Al", "4c", 0.0568, 0.25, 0.7027], ["P", "4c", 0.0414, 0.25, 0.3506], ["P", "4c", 0.0976, 0.25, 0.8822], ["P", "4c", 0.24, 0.25, 0.6271]], "relaxed_in": "r²SCAN", "starting_structure": "a calculated one from the Alexandria database"}, "values": {"bulk_modulus_GPa": 54.9, "shear_modulus_GPa": 36.0, "young_modulus_GPa": 88.6, "poisson_ratio": 0.23, "elastically_stable": true, "elastic_constants_GPa": {"C11": 83.7, "C12": 37.9, "C13": 30.2, "C22": 127, "C23": 31.7, "C33": 91.8, "C44": 42.0, "C55": 37.7, "C66": 35.0}, "density_g_per_cm3": 2.5, "hydrostatic_bulk_modulus_GPa": 54.0, "bulk_modulus_bounds_GPa": [54.0, 55.8], "shear_modulus_bounds_GPa": [35.5, 36.5], "universal_anisotropy_index": 0.17, "bulk_over_shear_modulus": 1.53, "young_moduli_along_x_y_z_GPa": [67.3, 106, 77.9], "linear_compressibilities_along_x_y_z_per_TPa": [7.67, 3.82, 7.05], "longitudinal_sound_speed_km_per_s": 6.42, "transverse_sound_speed_km_per_s": 3.79, "mean_sound_speed_km_per_s": 4.2, "debye_temperature_K": 441, "minimum_lattice_thermal_conductivity_W_per_m_K": 0.97}, "ground_state": {"method": "r²SCAN", "program": "dft", "energy_above_hull_meV_per_atom": 0, "magnetic_order": "none"}, "notes_on_the_results": {"notes": ["The remaining notes are on the crystal's structure and ground state.", "Learned potentials relaxed some other structures of this formula and put them higher, and DFT didn't calculate them, so one may still be lower."]}, "run_times": {"this_property": ["r²SCAN relaxation in a fixed cell for the elastic constants, 7 runs (28 atoms, 32 k-points): from 15 s (3 steps) to 38 s (5 steps) on 16 vCPUs (AMD EPYC), summing to 3.5 min."]}}